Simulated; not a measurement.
{"title": "Selective deposition: binding and first reactions of Hf(OiPr)₄ [tetraisopropoxohafnium] on amorphous Ta₂O₅ with 4.7 OH per nm²", "notation": "A star marks what is bound to the surface. OiPr is isopropoxo.", "series": [{"series": "Selective deposition: Hf(OiPr)₄ [tetraisopropoxohafnium] on each surface", "what_changes": "the surface"}, {"series": "Selective deposition: each precursor on amorphous Ta₂O₅ with 4.7 OH per nm²", "what_changes": "the precursor"}], "method": {"slab": "The slab was cut from a glass that the learned potential PET-MAD-S 1.6 quenched from the melt, and that r²SCAN+rVV10 relaxed to zero stress. Its lower part is held, and carries three split water molecules. That potential placed the water, and annealed the slab, and r²SCAN+rVV10 then chose among several forms. For this record DFT relaxed all but the 49 held atoms of the slab's 102 (Ta₂₄H₁₂O₆₆), in a periodic cell of 11.13 by 11.42 Å at 92° (1.27 nm²) that is 35 Å high.", "dft": "Plane-wave PAW DFT, with a cutoff of 540 eV (around which the plane waves fade out), the Γ point alone, Gaussian smearing of 0.01 eV and a dipole correction. Each gas is one molecule in a box, at the same cutoff. Structures were converged on r²SCAN+rVV10's own forces, to 0.03 eV/Å unless a doubt says otherwise, by our optimiser, in which a learned potential only chooses the next point. Each energy is then a single point with a search for lower electronic states, magnetic ones included. The values in HSE06-D3(BJ), optB88-vdW, rev-vdW-DF2 and ωB97M-V are such single points on r²SCAN+rVV10's structures, and not those methods' own minima or saddles.", "search_for_poses": "Poses of the whole molecule were proposed by the learned potential PET-MAD-S 1.6.0 and another learned potential, from 240 starts and by brief heating. DFT relaxed 7 of the lowest. The bound state is the lowest that stayed whole, of those and of the reactions' own starts, and a lower one may exist.", "search_for_reactions": "The sorts of reaction were chosen by rule, from the molecule's groups and the face's sites. Each was searched with the potential PET-MAD (PET-MAD-S 1.6, learned from r²SCAN without spin), with D3(BJ) added, from many docked starts at a few sites of each kind and from the lowest poses, by climbing from half-made bonds and by driving them. A second search with a learned potential proposed further paths. DFT followed the likeliest paths of the likeliest sorts, going by their tops and by how firmly their products are held. A product is its own path's, and a lower one may lie at another site. A saddle has a negative curvature in DFT, and was followed down on both sides. No barrier was searched for between the gas, the bound state and a path's own start. A lower path, or another reaction altogether, may exist.", "warnings": "The optimiser's points go through the program's interface for dynamics, which can warn of a trajectory's energy whenever the search jumps to an unrelated structure. A real change of electronic state at a given structure shows against its single point, and is then listed as a doubt.", "states": "All of these are r²SCAN+rVV10's, unless a key names another method. An atom's number is its place in the cell, and a bonded neighbour is any atom within about 1.3 times the sum of the covalent radii, which at a saddle can be a mere contact. Energies count from the surface before the step, with any arriving gas far away. An imaginary wavenumber is from DFT's curvature along a direction that the optimiser's model gave, so its size is a lower limit. A slab's gap and edges are those of the whole thin slab at its k-points, surface states and underside included, so they aren't the material's own. Where a molecule has no bound empty level, its LUMO is a state of its box. The dipole is the whole cell's, and is positive where its positive end is on top. Positions are those of the molecule and the atoms that hold it, with the vacuum along +z."}, "known_errors": ["This method's transition states missed our check against measurements: r²SCAN+rVV10 put 18 of 19, mostly of small molecules on silicon and metals, lower against the gas than experiments do, and was off by 0.38 eV on average (76% of their mean size, or 3.7 decades in a rate at 250 °C), and rev-vdW-DF2 by 0.30 eV (59%). A second check judged r²SCAN+rVV10's mean errors by pass marks that we fixed beforehand. Its measurements are mostly of small molecules, and its desorptions mostly of weakly bound ones, near 200 K. The 55 free-energy barriers to desorption from metals were 22% off, mostly too high, which passes, but is no better than guessing one value for all (rev-vdW-DF2 was 30% off, mostly too low, and misses). Without Au and Ag r²SCAN+rVV10's error is 32%, which would miss. The 31 on bare oxides and graphite were 18% off, which passes (rev-vdW-DF2 was 29% off, and misses). The 20 prefactors of desorption were 1.5 decades off, mostly too high, which only just passes, but is no better than guessing one value for all. The 16 free-energy barriers to a first reaction on metals were 26% off, mostly too low, which misses (rev-vdW-DF2 was 26% off, mostly too low, and misses). The 14 free-energy barriers to a layer's decomposition on metals were 51% off, mostly too high, which misses, and is no better than guessing one value for all (rev-vdW-DF2 was 50% off, and misses). The worst was four times too high, in a perfect layer that left its fragments no free site, and 3 more layers gave no value. The 10 chances that a precursor reacts at a collision were 4.2 decades off, too high in 8, which misses, and is no better than guessing one value for all (rev-vdW-DF2 was 4.0 decades off, too high in 8, and misses). About half of those references are our estimates from the dose that saturates a face, whereas the calculation is for its best site. The 12 chances that H₂ or CH₄ reacts at a collision with a metal were 1.6 decades off, too high in 12, which passes (rev-vdW-DF2 was 1.0 decades off, too high in 10, and passes). The 43 full layers' densities were 27% off, which misses. On metals the outcome was right for 42 of 43 molecules that react on heating, and 18 of 27 that leave whole, which misses. Another 5 of its slowest cases hadn't ended. No rate was checked for a precursor of Mo, Ru or Hf, on a native oxide, or for any precursor on a layer.", "In r²SCAN+rVV10, 39 bound states moved by 0.02 eV on average (1% of the binding), and by 0.2 eV at most. The tops of 34 fastest reactions moved by 0.11 eV (11% of the barrier): four were lower by 0.1 to 0.5 eV, and three were higher, the worst by 0.8 and 1.2 eV. Once a slower reaction's top fell by 0.5 eV, which made it the fastest. Both searches share their potentials and their rules for sites, so they can miss the same path.", "Outside the rates, energies are electronic ones, extrapolated to no smearing, with no zero-point, thermal or entropy terms and no spin–orbit coupling. They hold for this slab and coverage, and the slab's size wasn't varied for this case.", "The face is one ideal slab, without steps, defects or impurities other than any that its description names, and it carries one such molecule in each cell.", "These are calculated steps on ideal slabs, and no forecast of whether or where a film grows, even where the methods agree. A rule that we built on such steps called 22 of 50 published cases of selective deposition rightly (44%), where always saying “no selectivity” gets 25.", "The Ta₂O₅ slab isn't in its lowest form. The values here count from the slab as it was prepared, unless they say otherwise."], "doubts": ["This is one patch of 1.3 nm² of one glass, whose sites differ from each other and from other patches'.", "Some of these results are doubtful; see the notes after them."], "binding": {"value": {"quantity": "adsorption energy, which is negative where it binds. With its sign turned it's the barrier to desorption, if none lies in the way of adsorption", "eV": {"r²SCAN+rVV10": -3.01, "HSE06-D3(BJ)": -2.86, "optB88-vdW": -2.99, "rev-vdW-DF2": -2.37, "ωB97M-V": -3.23}, "agreement": "The slab's 5 methods with dispersion agree on the sign, and span 0.86 eV, or 29% of r²SCAN+rVV10's value."}, "relaxed_poses_above_the_lowest_in_r²SCAN+rVV10_eV": "0.00, 0.02, 0.08, 0.15, 0.37 (it reacted), 0.37 (it reacted), 0.38. These are the relaxations' own energies, before any search for a lower magnetic state.", "held_by": "2 bonds between its O and the face's Ta, 2 bonds between its Hf and the face's O and 1 hydrogen bond between its O and the face's H", "shortest_distances_Å": {"its O to the face's Ta": 2.01, "its Hf to the face's O": 2.16, "its O to the face's H": 1.97}, "its_most_stretched_bond": "Hf–O, by 21%", "states": {"the surface alone": {"bonded_neighbours_Å": {"Ta72": "O56 1.88, O82 1.89, O68 1.90, O66 1.91, O63 2.05", "O82": "H99 0.96, Ta72 1.89"}, "bader_charges_e": {"Ta72": 2.99, "O82": -1.19}, "gap_eV": {"r²SCAN+rVV10": 3.77, "HSE06-D3(BJ)": 4.87}, "band_edges_from_the_vacuum_eV": {"r²SCAN+rVV10": {"highest_filled": -6.63, "lowest_empty": -2.87}, "HSE06-D3(BJ)": {"highest_filled": -7.41, "lowest_empty": -2.54}}, "dipole_e_Å": 0.37}, "the free molecule": {"bonded_neighbours_Å": {"Hf103": "O118 1.92, O129 1.92, O140 1.92, O107 1.92", "O140": "C138 1.40, Hf103 1.92"}, "bader_charges_e": {"Hf103": 2.64, "O140": -1.27}, "homo_lumo_gap_eV": {"r²SCAN+rVV10": 5.94, "HSE06-D3(BJ)": 6.44}}, "the bound molecule": {"bonded_neighbours_Å": {"Ta72": "O68 1.86, O56 1.88, O66 1.91, O140 2.01, O82 2.12, O63 2.29", "O82": "H99 0.96, Ta72 2.12, Hf103 2.16", "Hf103": "O129 1.91, O118 1.99, O107 2.03, O82 2.16, O63 2.28, O140 2.32", "O140": "C138 1.47, Ta72 2.01, Hf103 2.32"}, "bader_charges_e": {"Ta72": 3.0, "O82": -1.26, "Hf103": 2.7, "O140": -1.21, "sum over the atoms from the gas": 0.19}, "gap_eV": {"r²SCAN+rVV10": 3.72, "HSE06-D3(BJ)": 4.82}, "dipole_e_Å": 0.68}}, "vibrations": {"method": "r²SCAN+rVV10, harmonic, with imaginary wavenumbers written as negative", "moving_atoms": "C12H30HfO6", "zero_point_energy_less_the_reactants_eV": 0.18, "wavenumbers_per_cm": [3808, 3334, 3127, 3123, 3121, 3120, 3119, 3114, 3103, 3103, 3102, 3100, 3096, 3094, 3094, 3093, 3090, 3090, 3071, 3051, 3034, 3023, 3022, 3019, 3019, 3015, 3014, 3010, 2969, 2963, 1505, 1501, 1495, 1492, 1489, 1486, 1484, 1482, 1477, 1476, 1474, 1473, 1471, 1469, 1465, 1462, 1408, 1401, 1398, 1396, 1389, 1388, 1386, 1381, 1380, 1371, 1366, 1365, 1363, 1358, 1353, 1346, 1189, 1188, 1186, 1181, 1168, 1160, 1157, 1156, 1151, 1135, 1115, 1106, 1062, 1034, 966, 949, 940, 939, 938, 937, 932, 926, 922, 919, 917, 862, 845, 839, 834, 792, 718, 598, 594, 567, 555, 552, 526, 501, 499, 484, 472, 467, 453, 427, 426, 418, 416, 415, 365, 362, 339, 323, 315, 309, 304, 294, 270, 268, 262, 259, 243, 240, 229, 201, 196, 189, 187, 166, 153, 148, 140, 136, 125, 122, 110, 105, 95, 79, 75, 72, 67, 59, 49, 49, 32]}, "positions_Å": "O56 9.26 3.17 14.71; O63 8.27 5.87 15.39; O66 6.42 4.17 14.99; O68 7.39 1.98 16.46; Ta72 7.97 3.68 15.98; Ta74 9.71 7.08 14.33; O82 7.06 4.80 17.53; H99 6.13 5.02 17.41; Hf103 8.48 6.44 17.58; C104 11.24 9.52 16.24; C105 11.08 8.27 17.08; C106 10.97 8.63 18.55; O107 9.93 7.51 16.64; H108 12.16 10.03 16.53; H109 10.40 10.21 16.38; H110 11.34 9.30 15.17; H111 11.95 7.64 16.93; H112 10.07 9.22 18.74; H113 11.84 9.22 18.84; H114 10.94 7.74 19.19; C115 5.53 6.94 19.46; C116 6.17 8.17 18.84; C117 6.91 9.02 19.85; O118 7.06 7.81 17.78; H119 4.94 6.40 18.72; H120 4.85 7.23 20.27; H121 6.29 6.27 19.88; H122 5.35 8.74 18.39; H123 7.34 9.91 19.38; H124 7.72 8.44 20.30; H125 6.24 9.35 20.65; C126 9.03 6.59 21.80; C127 9.42 5.71 20.63; C128 8.85 4.31 20.74; O129 8.99 6.29 19.41; H130 7.94 6.66 21.88; H131 9.43 7.60 21.68; H132 9.41 6.17 22.73; H133 10.52 5.66 20.59; H134 7.76 4.35 20.80; H135 9.12 3.71 19.87; H136 9.23 3.81 21.64; C137 10.90 2.41 17.33; C138 10.81 3.91 17.12; C139 11.64 4.66 18.13; O140 9.41 4.33 17.23; H141 10.34 1.85 16.58; H142 10.53 2.14 18.33; H143 11.94 2.10 17.26; H144 11.14 4.16 16.12; H145 11.51 5.74 18.02; H146 12.69 4.45 17.95; H147 11.39 4.37 19.15"}, "reactions": [{"sort": "exchange of its OiPr with the face's O–H", "equation": "O–H* + Hf(OiPr)₄ → O–Hf(OiPr)₃* + iPrOH", "reacting_bonds": {"where_the_path's_search_began": "at an OH bonded to one Ta, with the proton of a neighbour, an OH bonded to two Ta", "bonds_to_form": ["H102–O107", "Hf103–O100"], "bonds_to_break": ["O84–H102"], "bonds_free_to_break_or_stay": ["Hf103–O107"]}, "outcome": "No barrier was found along this path. DFT followed it downhill to the reacted state. It starts 0.26 eV below the reactants apart, with the gas's nearest atom 2.4 Å from one of the surface's. The product has a lower form, which a learned potential found and DFT relaxed, and the way to it wasn't calculated.", "doubts": ["Some of these results are doubtful; see the notes after them."], "values": [{"quantity": "reaction energy with all the products on the surface, from the reactants apart", "eV": {"r²SCAN+rVV10": -2.16, "HSE06-D3(BJ)": -2.31, "optB88-vdW": -2.33, "rev-vdW-DF2": -1.87, "ωB97M-V": -2.18}, "agreement": "The slab's 5 methods with dispersion agree on the sign, and span 0.46 eV, or 21% of r²SCAN+rVV10's value."}, {"quantity": "reaction energy with the by-product in the gas, from the reactants apart", "eV": {"r²SCAN+rVV10": -1.54, "HSE06-D3(BJ)": -1.68, "optB88-vdW": -1.65, "rev-vdW-DF2": -1.32, "ωB97M-V": -1.56}, "agreement": "The slab's 5 methods with dispersion agree on the sign, and span 0.36 eV, or 23% of r²SCAN+rVV10's value."}, {"quantity": "the same, with the product in its settled form", "eV": {"r²SCAN+rVV10": -2.29, "HSE06-D3(BJ)": -2.32, "optB88-vdW": -2.3, "rev-vdW-DF2": -1.96, "ωB97M-V": -2.32}, "agreement": "The slab's 5 methods with dispersion agree on the sign, and span 0.36 eV, or 16% of r²SCAN+rVV10's value."}, {"quantity": "desorption energy of the by-product, which includes the surface's relaxation afterwards, with no barrier searched for", "eV": {"r²SCAN+rVV10": 0.62, "HSE06-D3(BJ)": 0.63, "optB88-vdW": 0.68, "rev-vdW-DF2": 0.54, "ωB97M-V": 0.63}, "agreement": "The slab's 5 methods with dispersion agree on the sign, and span 0.14 eV, or 23% of r²SCAN+rVV10's value."}], "states": [{"state": "the path's start", "is": "no minimum, but the point from which DFT's free relaxation began, as the potential's search placed it", "energy_eV": -0.26, "lengths_Å": {"H102–O107": 5.14, "Hf103–O100": 5.76, "O84–H102": 0.96, "Hf103–O107": 1.92}}, {"state": "the path's end", "is": "a minimum", "energy_eV": -2.16, "lengths_Å": {"H102–O107": 1.03, "Hf103–O100": 2.2, "O84–H102": 1.45, "Hf103–O107": 2.22}, "bonded_neighbours_Å": {"O84": "Ta83 1.96, Ta77 2.01", "O100": "H101 0.99, Ta83 2.06, Hf103 2.20", "H102": "O107 1.03", "Hf103": "O140 1.90, O129 1.91, O118 1.94, O100 2.20, O107 2.22", "O107": "H102 1.03, C105 1.47, Hf103 2.22"}, "bader_charges_e": {"O84": -1.27, "O100": -1.31, "H102": 0.65, "Hf103": 2.68, "O107": -1.22}, "gap_eV": {"r²SCAN+rVV10": 3.35, "HSE06-D3(BJ)": 4.46}, "dipole_e_Å": 0.49}, {"state": "the surface after the step", "is": "a minimum", "lengths_Å": {"Hf103–O100": 2.09}, "bonded_neighbours_Å": {"O84": "Ta83 2.01, Ta77 2.06, Hf103 2.24", "O100": "H101 0.98, Ta83 2.07, Hf103 2.09", "Hf103": "O140 1.91, O129 1.93, O118 1.99, O100 2.09, O84 2.24"}, "bader_charges_e": {"O84": -1.31, "O100": -1.31, "Hf103": 2.67}, "gap_eV": {"r²SCAN+rVV10": 3.33, "HSE06-D3(BJ)": 4.41}, "band_edges_from_the_vacuum_eV": {"r²SCAN+rVV10": {"highest_filled": -6.31, "lowest_empty": -2.97}, "HSE06-D3(BJ)": {"highest_filled": -7.08, "lowest_empty": -2.67}}, "dipole_e_Å": 0.28, "other_bonds_since_the_reactants": "O84–Hf103 formed"}, {"state": "the leaving gas", "is": "a molecule of C₃H₈O", "lengths_Å": {"H102–O107": 0.96}, "bonded_neighbours_Å": {"H102": "O107 0.96", "O107": "H102 0.96, C105 1.43"}, "bader_charges_e": {"H102": 0.55, "O107": -1.11}, "homo_lumo_gap_eV": {"r²SCAN+rVV10": 6.3, "HSE06-D3(BJ)": 6.89}}, {"state": "the settled product", "bonded_neighbours_Å": {"O84": "Ta83 1.97, Ta77 2.11, Hf103 2.21", "O100": "H101 0.98, Ta83 2.07, Hf103 2.23", "Hf103": "O140 1.96, O129 1.97, O118 1.99, O84 2.21, O100 2.23, O64 2.27"}, "bader_charges_e": {"O84": -1.31, "O100": -1.29, "Hf103": 2.71}, "gap_eV": {"r²SCAN+rVV10": 3.53, "HSE06-D3(BJ)": 4.61}, "dipole_e_Å": 0.29}], "positions_Å": {"the surface after the step": "Ta77 5.94 11.54 16.13; Ta83 4.13 8.56 15.00; O84 5.08 9.68 16.36; O100 3.44 7.77 16.78; H101 3.01 6.89 16.73; Hf103 4.13 9.05 18.29; C115 6.43 6.82 19.07; C116 6.90 8.21 19.47; C117 8.21 8.55 18.77; O118 5.92 9.18 19.16; H119 5.52 6.55 19.60; H120 7.20 6.07 19.29; H121 6.25 6.79 17.99; H122 7.06 8.24 20.56; H123 8.51 9.58 19.00; H124 8.10 8.42 17.69; H125 9.01 7.89 19.10; C126 2.55 6.14 21.05; C127 2.51 6.62 19.61; C128 1.08 6.85 19.13; O129 3.25 7.81 19.49; H130 2.08 6.88 21.70; H131 3.59 6.01 21.38; H132 2.03 5.19 21.16; H133 2.97 5.85 18.97; H134 0.61 7.62 19.75; H135 1.06 7.17 18.09; H136 0.49 5.93 19.22; C137 0.80 10.84 17.76; C138 1.90 11.38 18.66; C139 2.20 12.84 18.39; O140 3.07 10.62 18.49; H141 0.59 9.79 17.99; H142 1.10 10.90 16.71; H143 -0.12 11.42 17.88; H144 1.58 11.27 19.71; H145 3.00 13.19 19.06; H146 1.31 13.46 18.55; H147 2.55 12.97 17.36"}, "notes_on_the_results": {"doubts": ["In the path's start the molecule comes within 3.0 Å of its periodic image, so the values are those of a crowded layer."]}}, {"sort": "scission of its Hf–OiPr bond", "equation": "Hf(OiPr)₄ → Hf(OiPr)₃* + OiPr*", "reacting_bonds": {"where_the_path's_search_began": "with the molecule's Hf brought to an OH bonded to one Ta, and its O to a Ta atom bonded to five O, across the bond between those", "bonds_to_form": ["Hf103–O82", "O107–Ta72"], "bonds_to_break": ["Hf103–O107"], "bonds_free_to_break_or_stay": ["O82–Ta72"]}, "outcome": "One saddle was found on the path.", "doubts": ["Some of these results are doubtful; see the notes after them."], "values": [{"quantity": "barrier, from the bound molecule to the highest saddle", "eV": {"r²SCAN+rVV10": 1.08, "HSE06-D3(BJ)": 0.84, "optB88-vdW": 0.87, "rev-vdW-DF2": 0.81, "ωB97M-V": 1.18}, "agreement": "The slab's 5 methods with dispersion span 0.37 eV, or 34% of r²SCAN+rVV10's value."}, {"quantity": "energy of the highest saddle, from the reactants apart", "eV": {"r²SCAN+rVV10": -1.93, "HSE06-D3(BJ)": -2.02, "optB88-vdW": -2.13, "rev-vdW-DF2": -1.56, "ωB97M-V": -2.05}, "agreement": "The slab's 5 methods with dispersion agree on the sign, and span 0.57 eV, or 30% of r²SCAN+rVV10's value."}, {"quantity": "reaction energy with all the products on the surface, from the reactants apart", "eV": {"r²SCAN+rVV10": -3.16, "HSE06-D3(BJ)": -3.2, "optB88-vdW": -3.22, "rev-vdW-DF2": -2.64, "ωB97M-V": -3.28}, "agreement": "The slab's 5 methods with dispersion agree on the sign, and span 0.64 eV, or 20% of r²SCAN+rVV10's value."}], "notes": ["Where two minima follow each other on the path, the saddle between them wasn't located. They can differ in conformation or in bonding."], "states": [{"state": "the saddle", "is": "a saddle", "energy_eV": -1.93, "lengths_Å": {"Hf103–O82": 2.09, "O107–Ta72": 1.89, "Hf103–O107": 3.27, "O82–Ta72": 2.2}, "angles_deg": {"O107–Hf103–O82": 52, "Ta72–O82–Hf103": 127, "Hf103–O107–Ta72": 92, "O82–Ta72–O107": 77}, "imaginary_wavenumber_per_cm": 29, "bonded_neighbours_Å": {"Ta72": "O107 1.89, O56 1.94, O66 1.94, O68 1.96, O63 2.07, O82 2.20", "O82": "H99 0.97, Hf103 2.09, Ta72 2.20", "Hf103": "O129 1.90, O118 1.90, O140 1.91, O82 2.09", "O107": "C105 1.44, Ta72 1.89"}, "bader_charges_e": {"Ta72": 3.03, "O82": -1.29, "Hf103": 2.65, "O107": -1.16, "sum over the atoms from the gas": 0.25}, "gap_eV": {"r²SCAN+rVV10": 3.76, "HSE06-D3(BJ)": 4.84}, "dipole_e_Å": 0.58}, {"state": "the path's end", "is": "a minimum", "energy_eV": -3.16, "lengths_Å": {"Hf103–O82": 2.23, "O107–Ta72": 1.87, "Hf103–O107": 4.11, "O82–Ta72": 2.12}, "bonded_neighbours_Å": {"Ta72": "O107 1.87, O56 1.96, O68 1.97, O66 1.97, O63 2.06, O82 2.12", "O82": "H99 0.97, Ta72 2.12, Hf103 2.23", "Hf103": "O140 1.91, O118 1.94, O129 2.02, O82 2.23, O97 2.26, O81 2.28", "O107": "C105 1.43, Ta72 1.87"}, "bader_charges_e": {"Ta72": 3.03, "O82": -1.27, "Hf103": 2.72, "O107": -1.14, "sum over the atoms from the gas": 0.3}, "gap_eV": {"r²SCAN+rVV10": 3.18, "HSE06-D3(BJ)": 4.23}, "dipole_e_Å": 0.38, "other_bonds_since_the_reactants": "O81–Hf103 and O97–Hf103 formed"}], "notes_on_the_results": {"doubts": ["In the saddle the molecule comes within 2.6 Å of its periodic image, so the values are those of a crowded layer.", "At the saddle none of the step's own bonds is clearly forming or breaking: each is either well beyond a bond's length or little changed by the unstable mode, in which Hf103 moves most. So it's either a very loose saddle or that of another motion on the way, such as a group's turning. Values that rest on it are this path's, and a better path may lie lower."]}}], "rates": {"about": "Rates are by transition-state theory, from each named method's energies on r²SCAN+rVV10's structures, with a value for each temperature. The spread is the range of the methods' logarithms. rev-vdW-DF2 and optB88-vdW are close kin, so their agreement shows little. Gases are ideal, with their translation, rigid rotation, symmetry number and spin. Calculated vibrations are r²SCAN+rVV10's harmonic ones, of the whole molecule and of the surface's light atoms that it engages. A small imaginary one counts as real, and any under 50 cm⁻¹ is raised to that. Estimated vibrations come from a rule of ours, which turns a gas's rigid motions into soft vibrations and is fitted to calculated ones, so their prefactors are only typical ones. On 919 calculated states, most of them outside that fit, it misses the free energy's thermal part by 12% on average (about 13-fold in a rate at 280 °C), and by far more with bulky ligands, so it's shifted to match a like calculated state where there is one. Every site is taken to cover 0.2 nm², to match the calculated one, to ignore its neighbours and to trap each molecule that strikes it while it's empty. Desorption follows from that by detailed balance. “At once” marks a constant over kT/h, about 10¹³ s⁻¹, where this theory fails and no spread is given. A reaction's rate is how fast an unreacted site is converted for good, if that were its only reaction. A product can fall back until its by-product leaves, or until a further step uses it up, which is assumed to take a second. Only the time that a site spends unreacted is counted, so a rate can exceed that step's. The rate includes the wait for a molecule, so it can't exceed the collisions, and methods that all reach that limit may still differ on the barrier. Tunnelling, other conformers and a weakly bound molecule's free gliding are left out, so the spread isn't the whole error. These are single steps on an ideal face, and not rates of growth.", "celsius": [150, 250, 350, 450], "gas_pressure_Pa": 10, "log10_collisions_with_a_site_per_second": [4.1, 4.1, 4.0, 4.0], "the_whole_molecule": {"vibrations": "calculated", "entropy_of_adsorption_J_per_mol_K_at_250_C_and_1_bar": -329, "desorption": {"log10_prefactor_per_second_at_250_C": 25.0, "arrhenius_activation_energy_eV_at_250_C": {"r²SCAN+rVV10": 2.87, "rev-vdW-DF2": 2.24, "optB88-vdW": 2.86, "HSE06-D3(BJ)": 2.73, "ωB97M-V": 3.1}, "log10_rate_constant_per_second": {"r²SCAN+rVV10": [-9.2, -2.7, 1.8, 5.0], "rev-vdW-DF2": [-1.7, 3.4, 6.9, 9.4], "optB88-vdW": [-9.0, -2.5, 1.9, 5.1], "HSE06-D3(BJ)": [-7.5, -1.3, 2.9, 5.9], "ωB97M-V": [-11.9, -4.8, -0.1, 3.4], "spread": [10.2, 8.2, 7.0, 6.0]}}, "log10_share_of_sites_taken_if_it_did_not_react": {"r²SCAN+rVV10": [0.0, 0.0, 0.0, -1.0], "rev-vdW-DF2": [0.0, -0.1, -2.9, -5.4], "optB88-vdW": [0.0, 0.0, 0.0, -1.1], "HSE06-D3(BJ)": [0.0, 0.0, 0.0, -2.0], "ωB97M-V": [0.0, 0.0, 0.0, -0.1], "spread": [0.0, 0.1, 2.9, 5.3]}}, "reactions": [{"equation": "O–H* + Hf(OiPr)₄ → O–Hf(OiPr)₃* + iPrOH", "note": "No barrier was found on the path to its product, so its rate is an upper limit.", "vibrations": "calculated", "desorption_of_its_by_product": {"log10_prefactor_per_second_at_250_C": 17.1, "arrhenius_activation_energy_eV_at_250_C": {"r²SCAN+rVV10": 0.52, "rev-vdW-DF2": 0.45, "optB88-vdW": 0.58, "HSE06-D3(BJ)": 0.53, "ωB97M-V": 0.53}, "log10_rate_constant_per_second": {"r²SCAN+rVV10": [10.8, 12.0, 12.8, "at once"], "rev-vdW-DF2": [11.7, 12.8, "at once", "at once"], "optB88-vdW": [10.1, 11.5, 12.3, 13.0], "HSE06-D3(BJ)": [10.7, 11.9, 12.7, "at once"], "ωB97M-V": [10.7, 11.9, 12.7, "at once"], "spread": [1.6, 1.3, null, null]}}, "log10_chance_that_a_colliding_molecule_reacts_before_it_leaves": {"r²SCAN+rVV10": [0.0, 0.0, 0.0, 0.0], "rev-vdW-DF2": [0.0, 0.0, 0.0, 0.0], "optB88-vdW": [0.0, 0.0, 0.0, 0.0], "HSE06-D3(BJ)": [0.0, 0.0, 0.0, 0.0], "ωB97M-V": [0.0, 0.0, 0.0, 0.0], "spread": [0.0, 0.0, 0.0, 0.0]}, "log10_rate_per_site_per_second_if_it_were_the_only_reaction": {"r²SCAN+rVV10": [4.1, 4.1, 4.0, 4.0], "rev-vdW-DF2": [4.1, 4.1, 4.0, 4.0], "optB88-vdW": [4.1, 4.1, 4.0, 4.0], "HSE06-D3(BJ)": [4.1, 4.1, 4.0, 4.0], "ωB97M-V": [2.6, 4.0, 4.0, 4.0], "spread": [1.5, 0.1, 0.0, 0.0]}}, {"equation": "Hf(OiPr)₄ → Hf(OiPr)₃* + OiPr*", "note": "By r²SCAN+rVV10 at 450 °C its product mostly falls back, so its rate rests on the assumed further step, and would be higher if that is quicker.", "vibrations": "calculated and estimated", "over_its_transition_state_from_the_bound_molecule": {"log10_prefactor_per_second_at_250_C": 15.6, "log10_rate_constant_per_second": {"r²SCAN+rVV10": [2.8, 5.2, 6.9, 8.1], "rev-vdW-DF2": [6.0, 7.8, 9.0, 10.0], "optB88-vdW": [5.3, 7.3, 8.6, 9.6], "HSE06-D3(BJ)": [5.6, 7.5, 8.8, 9.7], "ωB97M-V": [1.6, 4.2, 6.1, 7.4], "spread": [4.4, 3.6, 2.9, 2.6]}}, "log10_rate_per_site_per_second_if_it_were_the_only_reaction": {"r²SCAN+rVV10": [2.8, 3.9, 3.7, 2.8], "rev-vdW-DF2": [4.1, 4.0, 2.1, -0.8], "optB88-vdW": [4.1, 4.0, 3.9, 3.2], "HSE06-D3(BJ)": [4.1, 4.1, 4.0, 3.1], "ωB97M-V": [1.6, 3.3, 3.2, 3.0], "spread": [2.5, 0.8, 1.9, 4.0]}}]}, "notes_on_the_results": {"doubts": ["The bound molecule has a bond far longer than in the gas (Hf–O, by 21%), so it's only loosely called whole."]}, "run_times": ["placing of the adsorbate's starts, by geometry alone: 8 s on 4 vCPUs (Intel Xeon).", "relaxations with a learned potential, and not DFT, 2 runs (147 atoms): 2 to 76 s each on one shared H100.", "anneals by molecular dynamics, and relaxations with a learned potential, and not DFT, 3 runs (135 to 147 atoms): 33 to 118 s each on one shared H100.", "search for poses with the learned potential PET-MAD-S 1.6.0 and D3 (147 atoms): 1,719 s on 16 vCPUs (AMD EPYC).", "r²SCAN+rVV10 relaxation, with the learned potential PET-MAD choosing the steps, 14 runs (102 to 147 atoms): 52 to 351 s each on 16 vCPUs (AMD EPYC, Intel Xeon).", "r²SCAN+rVV10 single point, with a search for lower electronic states, 14 runs (102 to 147 atoms): 95 to 365 s each on 16 vCPUs (AMD EPYC, Intel Xeon).", "r²SCAN+rVV10 relaxation of a molecule in the DFT code, with the learned potential PET-MAD choosing the steps (45 atoms): 133 s on 16 vCPUs (AMD EPYC).", "r²SCAN+rVV10 single point of a molecule in the DFT code, with a search for lower electronic states (45 atoms): 87 s on 16 vCPUs (AMD EPYC).", "search for the step's paths with the learned potential PET-MAD and D3(BJ), 2 runs (147 atoms): 5,781 to 11,779 s each on 32 vCPUs (AMD EPYC).", "first guesses at the step's saddles with the learned potential PET-MAD and D3(BJ), 2 runs (147 atoms): 630 to 646 s each on 16 vCPUs (AMD EPYC, Intel Xeon).", "searches for saddles and their ends with a learned potential, and not DFT, 6 runs (147 atoms): 22 to 473 s each on one shared H100.", "turning groups about their bonds, with no energies, 2 runs: 3 s each on 4 vCPUs (AMD EPYC).", "checks of the proposed structures with the learned potential PET-MAD and D3(BJ), 2 runs (147 atoms): 666 to 1,111 s each on 8 vCPUs (AMD EPYC, Intel Xeon).", "r²SCAN+rVV10 search for saddles and their ends in the DFT code, with the learned potential PET-MAD choosing the steps, 2 runs (147 atoms): 415 to 2,918 s each on 32 vCPUs (AMD EPYC, Intel Xeon).", "r²SCAN+rVV10 relaxation of a molecule in the DFT code, with the learned potential PET-MAD choosing the steps (12 atoms): 73 s on 8 vCPUs (Intel Xeon).", "r²SCAN+rVV10 single point of a molecule in the DFT code, with a search for lower electronic states (12 atoms): 75 s on 8 vCPUs (Intel Xeon).", "rev-vdW-DF2 single point, with a search for lower electronic states, 3 runs (102 to 147 atoms): 52 to 137 s each on 16 vCPUs (AMD EPYC, Intel Xeon).", "optB88-vdW single point, with a search for lower electronic states, 3 runs (102 to 147 atoms): 73 to 133 s each on 16 vCPUs (AMD EPYC, Intel Xeon).", "HSE06-D3(BJ) single point, with a search for lower electronic states, 2 runs (135 to 147 atoms): 443 to 1,790 s each on 16 vCPUs (AMD EPYC, Intel Xeon).", "ωB97M-V single point, with a search for lower electronic states, 2 runs (135 to 147 atoms): 2,817 to 2,859 s each on 16 vCPUs (AMD EPYC).", "rev-vdW-DF2 single point of a molecule in the DFT code, with a search for lower electronic states (45 atoms): 51 s on 16 vCPUs (AMD EPYC).", "optB88-vdW single point of a molecule in the DFT code, with a search for lower electronic states (45 atoms): 54 s on 16 vCPUs (AMD EPYC).", "HSE06-D3(BJ) single point of a molecule in the DFT code, with a search for lower electronic states (45 atoms): 15 s on one H200.", "ωB97M-V single point of a molecule in the DFT code, with a search for lower electronic states (45 atoms): 24 s on one H200.", "rev-vdW-DF2 single point of a molecule in the DFT code, with a search for lower electronic states (12 atoms): 64 s on 8 vCPUs (Intel Xeon).", "optB88-vdW single point of a molecule in the DFT code, with a search for lower electronic states (12 atoms): 51 s on 8 vCPUs (Intel Xeon).", "HSE06-D3(BJ) single point of a molecule in the DFT code, with a search for lower electronic states (12 atoms): 67 s on 8 vCPUs (Intel Xeon).", "ωB97M-V single point of a molecule in the DFT code, with a search for lower electronic states (12 atoms): 146 s on 8 vCPUs (Intel Xeon).", "HSE06-D3(BJ) single point, with a search for lower electronic states (102 atoms): 20 s on one H200.", "ωB97M-V single point, with a search for lower electronic states (102 atoms): 54 s on one H200.", "rev-vdW-DF2 single points on 2 structures in the DFT code, with a search for lower electronic states (147 atoms): 374 s on 16 vCPUs (Intel Xeon).", "optB88-vdW single points on 2 structures in the DFT code, with a search for lower electronic states (147 atoms): 344 s on 16 vCPUs (Intel Xeon).", "HSE06-D3(BJ) single points on 2 structures in the DFT code, with a search for lower electronic states (147 atoms): 904 s on 16 vCPUs (AMD EPYC).", "a run of the DFT code that needed more memory (147 atoms): 5,585 s on 16 vCPUs (Intel Xeon).", "ωB97M-V single points on 2 structures in the DFT code, with a search for lower electronic states (147 atoms): 4,922 s on 32 vCPUs (Intel Xeon).", "rev-vdW-DF2 single points on 4 structures in the DFT code, with a search for lower electronic states (147 atoms): 322 s on 16 vCPUs (AMD EPYC).", "optB88-vdW single points on 4 structures in the DFT code, with a search for lower electronic states (147 atoms): 549 s on 16 vCPUs (Intel Xeon).", "HSE06-D3(BJ) single points on 4 structures in the DFT code, with a search for lower electronic states (147 atoms): 1,951 s on 16 vCPUs (AMD EPYC).", "ωB97M-V single points on 4 structures in the DFT code, with a search for lower electronic states (147 atoms): 11,313 s on 16 vCPUs (AMD EPYC).", "r²SCAN+rVV10 force constants by finite differences in the DFT code, 30 runs (45 to 147 atoms): 172 to 2,407 s each on 16 vCPUs (AMD EPYC, Intel Xeon).", "r²SCAN+rVV10 force constants by finite differences in the DFT code (12 atoms): 456 s on 8 vCPUs (Intel Xeon)."]}